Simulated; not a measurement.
{"formula": "LaZrF7", "space_group": "P2_1", "property": "refractive index and optical absorption", "method": {"name": "r²SCAN by independent particles, moved to HSE06's gap, without excitons, local fields, phonons or spin–orbit coupling", "program": "dft", "known_error": "In our tests on 54 crystals with direct gaps over 1.2 eV, it missed the refractive index measured below the gap by 3% on average, while Abbe numbers were about a quarter too high, and absorption near the edge was often only half the measured."}, "notes": ["r²SCAN misplaces the f levels of La, so the transitions from or to them are unreliable.", "The onsets rest on HSE06's gap, which is too narrow in such halides, and leave out excitons, which lower a real edge and so take back part of that error. In our tests on five, that gap lay from 1.5 eV under the measured edge of absorption to 0.3 above it.", "The remaining notes are on the crystal's structure and ground state.", "The gap of a halide in r²SCAN is typically 25 to 35% too narrow, by our tests."], "values": {"refractive_index_at_long_wavelengths": 1.47, "electronic_permittivity": 2.16, "refractive_index_at_589_nm": 1.48, "refractive_index_at_589_nm_by_polarisation": {"at 11° from a": 1.47, "along b": 1.48, "at 24° from c": 1.49}, "birefringence_at_long_wavelengths": 0.012, "birefringence_at_589_nm": 0.013, "abbe_number": 78, "onset_of_direct_absorption_at_1_per_μm_eV": 8.69, "onset_above_band_gap_eV": 0.09, "onset_of_direct_absorption_at_10_per_μm_eV": 9.0, "direct_absorption_at_589_nm_per_μm": 0, "efficiency_of_an_ideal_solar_cell_0.5_μm_thick_by_direct_absorption_percent": 0.0}, "structure": {"cell": {"a": 6.36, "b": 5.91, "c": 8.548, "beta": 102.51}, "sites": [["La", "2a", 0.1581, 0, 0.1877], ["Zr", "2a", 0.3103, 0.0101, 0.7234], ["F", "2a", 0.0711, 0.7832, 0.7127], ["F", "2a", 0.0617, 0.6778, 0.0288], ["F", "2a", 0.1028, 0.2722, 0.7074], ["F", "2a", 0.2636, 1.0009, 0.4834], ["F", "2a", 0.3536, 0.019, 0.9637], ["F", "2a", 0.4579, 0.7449, 0.2696], ["F", "2a", 0.4552, 0.2734, 0.2564]], "relaxed_in": "r²SCAN", "starting_structure": "a calculated one from the Materials Project"}, "ground_state": {"method": "r²SCAN", "program": "dft", "energy_above_hull_meV_per_atom": 33, "magnetic_order": "none"}, "notes_on_the_results": {"notes": ["Every transition is moved up by 1.56 eV, which makes the least direct gap 8.61 eV, as in HSE06. That is also its band gap, to within 0.02 eV.", "The transition across r²SCAN's least direct gap, at Γ, is forbidden or nearly so: its Kane energy 2|p|²/m is under 0.01 eV. The first transition at that point whose mean Kane energy is 1 eV or more lies 0.93 eV higher.", "Some polarisation reaches 1 per μm at 8.67 eV, and at 8.80 eV all of them do, a spread of 0.13 eV. The first polarisation lies at 34° from c and the last at 41° from a, 84° apart.", "Up to 16 eV, the mean ε₂, smoothed by 0.1 eV, has peaks of 3.6 at 9.8 eV and 3.6 at 13.2 eV."]}, "run_times": {"this_property": ["HSE06 single point with band energies (18 atoms, 18 k-points, bands at 8 k-points): 36 s on 16 vCPUs (AMD EPYC).", "r²SCAN single point with independent-particle optics, 2 runs (18 atoms, 60 k-points): 48 s (1 k-point for the optics, 80 empty bands) and 9.1 min (107 empty bands, k·p interpolation between the k-points) on 4 vCPUs (AMD EPYC).", "Together these used 49 vCPU-minutes."]}}